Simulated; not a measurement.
{"formula": "LiSbS2", "space_group": "C2/c", "property": "band gap", "method": {"name": "HSE06, without phonons or spin–orbit coupling, but for the values that name the coupling", "program": "dft"}, "notes": ["HSE06's band edges were sought on its k-mesh, at points where the ground state's bands lie at or near their edges, and where its own levels pointed to a narrower gap. So a place that symmetry doesn't fix is usually taken from those bands, and is only rough.", "The change that spin–orbit coupling makes to the gap is from HSE06 made self-consistent with it.", "Coordinates of k are in the reciprocal axes of the conventional cell.", "The remaining notes are on the crystal's structure and ground state.", "A real form can lie above another if it is made at high pressure or temperature. DFT can also misrank two forms, as r²SCAN puts rutile above anatase, and hcp Co above bcc."], "caution": "The crystal's structure or ground state is in some doubt; see the notes after the results.", "structure": {"cell": {"a": 7.962, "b": 7.979, "c": 6.721, "beta": 126.03}, "sites": [["Li", "4e", 0, 0.1262, 0.25], ["Sb", "4e", 0, 0.6441, 0.25], ["S", "8f", 0.2288, 0.1531, 0.7422]], "relaxed_in": "r²SCAN", "starting_structure": "a calculated one from the Materials Project"}, "values": {"band_gap_eV": 0.89, "gap_type": "indirect", "valence_top_at": "zone-boundary point k = (0, 1, 0)", "conduction_bottom_at": "near k = (0.95, 0, −0.41)", "least_direct_gap_eV": 1.0, "least_direct_gap_at": "zone-boundary point k = (0, 1, 0)", "band_gap_with_spin_orbit_eV": 0.89, "gap_type_with_spin_orbit": "indirect, but nearly direct", "least_direct_gap_with_spin_orbit_eV": 0.91}, "ground_state": {"method": "r²SCAN", "program": "dft", "energy_above_hull_meV_per_atom": 15, "band_gap_eV": 0.58, "band_gap_with_spin_orbit_eV": 0.59, "magnetic_order": "none"}, "notes_on_the_results": {"notes": ["The remaining notes are on the crystal's structure and ground state.", "The crystal lies 15 meV per atom above another structure of this formula, one from our own calculations in space group Pnma."], "on_the_method": {"known_error": "In our tests on 27 semiconductors to which it gave under 1 eV, HSE06 missed the measured gap by 0.2 eV on average."}}, "run_times": {"this_property": ["HSE06 single point with band energies, 2 runs (8 atoms): 7 s (3×3×3 k-mesh, bands at 2 k-points) and 16 s (100 k-points, bands at 4 k-points) on 16 vCPUs (AMD EPYC).", "HSE06+SOC single point with band energies (8 atoms, 3×3×3 k-mesh, bands at 2 k-points): 46 s on 16 vCPUs (AMD EPYC).", "Together these used 18 vCPU-minutes."]}}